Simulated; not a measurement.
{"formula": "NbTe2", "space_group": "R3m", "property": "magnetic moments under pressure", "method": {"name": "r²SCAN+rVV10, from cells of slightly less and more volume with the shape and atoms relaxed, at 0 K", "program": "dft", "known_error": "In our tests of r²SCAN on three strongly magnetic metals, the net moment's fall with pressure was within 12% of the measured one in two of them, but three times too small in YFe₂, and in 29 crystals whose d ln m/d ln V was 1 or more, another meta-GGA found no magnetic order in half, and typically differed by a factor of two in the rest."}, "notes": ["Its molecules, chains or layers are only weakly bound to one another, so the modulus, and any slope per GPa, is rough.", "The values leave out spin–orbit coupling.", "The remaining notes are on the crystal's structure and ground state.", "r²SCAN+rVV10 can give a metal moments that are too large, or that the real one lacks, and can choose the wrong order."], "caution": "The crystal's structure or ground state is in some doubt; see the notes after the results.", "structure": {"cell": {"a": 3.708, "c": 20.865}, "sites": [["Nb", "3a", 0, 0, 0], ["Te", "3a", 0, 0, 0.2464], ["Te", "3a", 0, 0, 0.4208]], "relaxed_in": "r²SCAN+rVV10", "starting_structure": "a calculated one from the Open Quantum Materials Database"}, "values": {"log_moment_slope_with_log_volume": 1.85, "hydrostatic_bulk_modulus_GPa": 28.7}, "ground_state": {"method": "r²SCAN+rVV10", "program": "dft", "energy_above_hull_meV_per_atom": 0, "magnetic_order": "ferromagnetic", "kind_of_order_is_decided_in_this_method": false}, "notes_on_the_results": {"notes": ["With 2% less and more volume (steps of 0.02 in ln V), and the shape and atoms relaxed, in the same magnetic order, the pressure changes by +0.64 and −0.51 GPa, which is a bulk modulus of 28.7 GPa. Each 1% of volume changes a by 0.15% and c by 0.70%.", "The integral of the spin density's size, which is 0.34 μB per atom, changes by −4.48% when squeezed and by +2.92% when stretched, so d ln m/d ln V is 1.85. The net moment changes by −0.035 and +0.021 μB per formula unit.", "The remaining notes are on the crystal's structure and ground state.", "The magnetic order is undecided, since the lowest states are too close to rank with confidence."]}, "run_times": {"this_property": ["r²SCAN+rVV10 relaxation in a fixed cell, 7 runs (3 atoms, 2,916 k-points, spin-polarised): from 16 s (1 step) to 52 s (4 steps) on 16 vCPUs (AMD EPYC), summing to 3.1 min."]}}